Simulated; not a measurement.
{"formula": "Ho4FeGa12", "space_group": "Im-3m", "property": "magnetic moments under pressure", "method": {"name": "r²SCAN, from cells of slightly less and more volume with the shape and atoms relaxed, at 0 K", "program": "our DFT code", "known_error": "In our tests of r²SCAN on three strongly magnetic metals, the net moment's fall with pressure was within 12% of the measured one in two of them, but three times too small in YFe₂, and in 29 crystals whose d ln m/d ln V was 1 or more, another meta-GGA found no magnetic order in half, and typically differed by a factor of two in the rest; none of those tests used our PAW files with 4f in the core."}, "notes": ["The remaining notes are on the crystal's structure and ground state.", "Ho is calculated as trivalent, with its 4f electrons held in the core, so their moment and levels are left out. Its PAW file is pslibrary's, regenerated with an added f projector that was set by agreement with VASP.", "r²SCAN puts the magnetic metals Cr, Fe and Co too low in energy beside many of their compounds, so one that has been made can seem unstable, most of all where that element is among its competing phases.", "r²SCAN can give a metal moments that are too large, or that the real one lacks, and can choose the wrong order."], "structure": {"cell": {"a": 8.501}, "sites": [["Ho", "8c", 0.25, 0.25, 0.25], ["Fe", "2a", 0, 0, 0], ["Ga", "12d", 0.25, 0, 0.5], ["Ga", "12e", 0.2893, 0, 0]], "relaxed_in": "r²SCAN", "starting_structure": "a measured one from the Crystallography Open Database"}, "values": {"log_moment_slope_with_log_volume": 1.2, "hydrostatic_bulk_modulus_GPa": 85.5}, "ground_state": {"method": "r²SCAN", "program": "our DFT code", "energy_above_hull_meV_per_atom": 2, "magnetic_order_without_4f_moments": "ferromagnetic"}, "notes_on_the_results": {"notes": ["With 2% less and more volume (steps of 0.02 in ln V), and the shape and atoms relaxed, in the same magnetic order, the pressure changes by +1.79 and −1.63 GPa, which is a bulk modulus of 85.5 GPa.", "The integral of the spin density's size, which is 0.19 μB per atom, changes by −2.44% when squeezed and by +2.36% when stretched, so d ln m/d ln V is 1.20. The net moment changes by −0.020 and +0.021 μB per formula unit."]}, "run_times": {"this_property": ["Our DFT code, r²SCAN relaxation in a fixed cell, 3 runs (17 atoms, 7×7×7 k-mesh, spin-polarised, 3 steps): 23 to 24 s each on 16 vCPUs (AMD EPYC), summing to 71 s."]}}